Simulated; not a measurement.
{"formula": "Ni4BiSb12", "space_group": "Im-3", "property": "orbital make-up of the electronic states", "method": {"name": "r²SCAN, with Löwdin's projections of the states", "program": "our DFT code", "known_error": "In our tests on 61 crystals, our DFT code and VASP agreed within 0.05 eV on a centre and 1 point on a share nine times in ten, but another choice of orbitals often changes a share by 10 to 60% of itself, and typically moves a centre by 0.1 eV, or by 0.3 for an early metal's d and 0.7 for a metal's p."}, "notes": ["Our DFT code projects the states on free atoms' orbitals, made orthogonal by Löwdin's method, and our own script averages over energy, so counts and shares are approximate.", "A shell's centre is the mean energy of the middle 80% of its filled states, over all its element's atoms, and its marks are the means around their 10% and 90% points. Its count includes its share of the bonds, so a formally empty shell has one too.", "Energies are from the Fermi level, and states are counted down to −12 eV, or −17 for Bi 6s, Bi 6p, Sb 5s and Sb 5p. A shell may have gaps between its marks, so its centre is a mean and needn't be a level. Weight in a distant band can pull a mark far out, and the centre too.", "Densities of states are of both spins, and are converged to about 5%, except beside narrow peaks and in dips. Those at the Fermi level are averaged over about 0.1 eV, so beside a steep edge they take in its tail.", "The rest of the states lies in shells that aren't named, such as most elements' outer s, or in no orbital, as between the atoms. Most metals' empty p shells aren't projected on, so their neighbours' counts and shares take in part of that weight.", "These states are calculated without spin–orbit coupling, which would split Bi 6p and Sb 5p."], "structure": {"cell": {"a": 9.26}, "sites": [["Ni", "8c", 0.25, 0.25, 0.25], ["Bi", "2a", 0, 0, 0], ["Sb", "24g", 0, 0.1574, 0.3345]], "relaxed_in": "r²SCAN", "starting_structure": "a calculated one from the Alexandria database"}, "values": {"filled_shells": {"Ni 3d": {"electrons_per_atom": 8.9, "centre_eV": -2.56, "lower_mark_eV": -3.8, "upper_mark_eV": -1.6}, "Bi 6s": {"electrons_per_atom": 1.9, "centre_eV": -10.89, "lower_mark_eV": -12.9, "upper_mark_eV": -6.1}, "Bi 6p": {"electrons_per_atom": 3.0, "centre_eV": -2.74, "lower_mark_eV": -8.4, "upper_mark_eV": -0.3}, "Sb 5s": {"electrons_per_atom": 1.8, "centre_eV": -9.5, "lower_mark_eV": -12.0, "upper_mark_eV": -4.4}, "Sb 5p": {"electrons_per_atom": 3.3, "centre_eV": -3.5, "lower_mark_eV": -7.7, "upper_mark_eV": -1.1}}, "states_at_the_fermi_level_per_eV_per_atom": 0.58, "mean_states_per_eV_per_atom_in_ranges_from_the_fermi_level": {"−1.5 to 0 eV": 0.43, "−0.3 to 0 eV": 0.48, "0 to 0.3 eV": 0.66, "0 to 1.5 eV": 0.49}, "shares_at_the_fermi_level_percent": {"Sb 5p": 48, "Ni 3d": 26, "Bi 6p": 12, "Sb 5s": 10, "the rest": 5}, "states_at_the_fermi_level_per_eV_per_atom_of_its_element": {"Ni 3d": 0.64, "Bi 6s": 0.024, "Bi 6p": 1.17, "Sb 5s": 0.081, "Sb 5p": 0.39}}, "ground_state": {"method": "r²SCAN", "program": "our DFT code", "energy_above_hull_meV_per_atom": 81, "magnetic_order": "none"}, "notes_on_the_results": {"notes": ["Within 1.5 eV of the Fermi level the density of states, per eV and atom and averaged over about 0.1 eV, is highest (0.74) at the lower end of that range. Within 1.5 eV of the Fermi level it is lowest (0.15) at −1.00 eV."]}, "run_times": {"this_property": ["Our DFT code, r²SCAN single point with density of states (17 atoms, 6×6×6 k-mesh, 10×10×10 k-mesh for the density of states): 21 s on 16 vCPUs (AMD EPYC)."]}}